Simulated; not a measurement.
{"formula": "BP", "space_group": "P6_3mc", "property": "vacancy", "of": {"defect": "B vacancy", "charge": 0}, "method": {"name": "r²SCAN supercell, relaxed in a fixed cell", "program": "our DFT code", "known_error": "In 25 pure metals the vacancy's energy was 0.3 eV from the measured one on average and up to 1.1 eV off, and five vacancies other than O's in compounds with a gap were 0.2 to 1.1 eV too low; no alloy or metallic compound was checked, and of magnetic compounds only two oxides, whose O vacancies were 0.3 and 0.9 eV too high."}, "notes": ["It is in a supercell of 64 atoms that repeats every 10.0 Å.", "In the compound the chemical potential of B is at most its element's, and wherever it is lower, the vacancy costs less by as much.", "This functional tends to spread holes that may really be localised, with a distortion and a deep level, and no starting structure was made to localise a single one.", "Only the neutral defect was calculated, though in a crystal with a gap a charged one may cost less.", "The remaining notes are on the crystal's structure and ground state.", "A real form can lie above another if it is made at high pressure or temperature. DFT can also misrank two forms, as r²SCAN puts rutile above anatase, and hcp Co above bcc.", "The gap in r²SCAN is typically 20 to 30% too narrow, by our tests."], "caution": "Some of these results are doubtful; see the notes after them.", "values": {"formation_energy_with_its_atom_put_in_its_element_eV": 4.39, "the_same_with_no_atom_moved_eV": 4.46, "element_as": "α-rhombohedral B (space group R-3m)", "change_of_net_moment_muB": null, "is_lower_by_another_search": true}, "structure": {"cell": {"a": 3.191, "c": 5.295}, "sites": [["B", "2b", "1/3", "2/3", 0], ["P", "2b", "1/3", "2/3", 0.3742]], "relaxed_in": "r²SCAN", "starting_structure": "a calculated one from the Materials Project"}, "ground_state": {"method": "r²SCAN", "program": "our DFT code", "energy_above_hull_meV_per_atom": 14, "magnetic_order": "none"}, "notes_on_the_results": {"notes": ["Relaxing moves the nearest atoms: 4 P by 0.01 Å inwards on average.", "It has no moment in this cell, where both spins share an odd number of electrons equally, though a lone vacancy would have at least one unpaired. The crystal's gap in r²SCAN is 1.20 eV, and the vacancy leaves 3.0 holes in the valence band or near it. Electrons or holes crowd the band of so small a cell, and an estimate of that, 0.04 eV, has been taken off the energy.", "A learned potential (PET-OMat) gave DFT its first guess, and found no other low minimum by pushing the atoms around this vacancy. Four further starting structures for DFT had a new bond between two of the vacancy's anions, or one anion moved into the empty site. Those gave no clearly lower form. Also relaxed: the same site from a starting structure with an anion in the empty site, 1.76 eV higher (its largest move is P's 1.61 Å, its shortest new contact is P–P at 2.20 Å and its highest filled level lies about 0.4 eV above the valence band); the same site from a starting structure with an anion in the empty site, 1.84 eV higher (its largest move is P's 1.43 Å and its shortest new contact is P–P at 2.24 Å).", "Our separate study of its charges, by VASP in the same functional, gave the neutral vacancy 4.04 eV against its element. So a lower form may have been missed here, though that study's supercell and single k-point may account for a few tenths of an eV.", "The remaining notes are on the crystal's structure and ground state.", "The crystal lies 14 meV per atom above another structure of this formula, a measured one (COD 9008835) in space group F-43m."]}, "run_times": {"this_property": ["The learned potential PET-OMat, relaxations of a supercell with a vacancy (63 atoms, 1 defect position): 23 s on 16 vCPUs (Intel Xeon).", "Our DFT code, r²SCAN relaxation in a fixed cell, 2 runs (2×2×2 k-mesh): 16 s (63 atoms, 9 steps) and 17 s (64 atoms, 4 steps) on 16 vCPUs (Intel Xeon).", "Our DFT code, r²SCAN relaxation in a fixed cell, 4 runs (63 atoms, 2×2×2 k-mesh): from 31 s (6 steps) to 1.8 min (15 steps) on 4 vCPUs, summing to 3.9 min.", "Our DFT code, r²SCAN relaxation in a fixed cell, 2 runs (63 atoms, 2×2×2 k-mesh, spin-polarised): 4 s (4 steps) and 4 s (6 steps) on one H100 GPU.", "Our DFT code, r²SCAN single point, 4 runs (63 atoms): from 9 s to 46 s (both of those: 2×2×2 k-mesh, spin-polarised) on 16 vCPUs, summing to 92 s.", "Our DFT code, r²SCAN single point, 10 runs: from 3 s (4 atoms, 128 k-points) to 1.9 min (63 atoms, 2×2×2 k-mesh, spin-polarised) on 4 vCPUs, summing to 8.1 min.", "Together these used 87 vCPU-minutes and 9 s of an H100.", "Its runs, timed or not, include those on the perfect crystal, but not any shared ones behind its element's energy."]}}